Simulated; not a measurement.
{"material": "amorphous Ge₁₇Se₄₈Te₃₅", "nominal_atomic_percent": {"Ge": 17.0, "Se": 48.0, "Te": 35.0}, "how_its_cells_were_made": "A learned potential (a NEP) cooled 6 melts of about 100 atoms (starting temperature 1200 K) at 0.7 K/ps, under 0.3 GPa, and another, PET-MAD, annealed them. VASP, in r²SCAN+rVV10 without spin, then relaxed each glass's atoms and volume at 0 K. The melts were cooled under a load, which was chosen to bring six trial glasses near their measured densities. So fast a quench leaves more disorder than a real glass has, and the composition may really crystallise or unmix.", "cell": "Number 6 of 6. One cell's values scatter about the glass's.", "atoms_in_the_cell": {"Ge": 17, "Se": 48, "Te": 35}, "structure": {"method": "A learned potential's quench, last relaxed in r²SCAN+rVV10 by our DFT code.", "cubic_cell_side_angstrom": 14.931, "positions_angstrom": {"Ge": [[11.58, 6.28, 2.28], [1.14, 3.19, 13.3], [14.24, 10.01, 8.78], [0.52, 7.37, 7.22], [5.2, 0.08, 2.72], [2.55, 1.15, 0.8], [9.39, 2.85, 8.39], [8.68, 2.12, 14.02], [0.11, 2.47, 6.63], [13.49, 5.19, 5.06], [14.26, 0.34, 14.55], [10.96, 14.31, 13.39], [13.01, 11.24, 11.88], [13.64, 5.51, 0.09], [5.28, 13.44, 5.29], [0.05, 11.71, 14.86], [10.8, 10.47, 9.09]], "Se": [[11.9, 4.21, 1.1], [1.39, 4.44, 11.29], [12.58, 11.56, 7.95], [13.32, 5.89, 12.69], [9.99, 3.44, 6.21], [13.71, 0.49, 6.44], [14.01, 3.52, 3.48], [13.92, 2.18, 13.1], [14.78, 12.3, 2.23], [11.06, 6.61, 12.68], [10.55, 1.62, 12.59], [9.86, 8.81, 7.64], [2.04, 5.89, 8.25], [13.47, 7.44, 1.48], [3.52, 14.0, 1.31], [6.58, 9.89, 9.22], [6.76, 2.38, 12.62], [0.33, 1.05, 1.64], [10.2, 4.83, 9.43], [9.53, 7.29, 1.6], [12.24, 14.44, 0.48], [6.29, 13.14, 7.42], [6.75, 13.32, 3.42], [0.22, 6.93, 4.88], [0.19, 11.05, 10.76], [11.73, 9.4, 11.0], [11.73, 11.69, 4.41], [9.0, 11.85, 9.96], [13.49, 4.24, 7.25], [5.83, 2.04, 1.54], [12.15, 13.45, 11.49], [3.65, 2.87, 2.01], [13.03, 10.54, 14.13], [3.44, 11.86, 5.11], [1.13, 3.11, 4.59], [8.79, 4.3, 0.09], [11.32, 6.07, 4.62], [2.09, 10.66, 14.33], [1.95, 2.17, 8.15], [8.61, 0.56, 0.86], [2.85, 1.58, 13.42], [0.65, 13.59, 13.52], [4.3, 0.63, 4.86], [4.17, 5.76, 3.45], [3.64, 11.14, 2.89], [9.21, 11.2, 12.22], [10.47, 0.73, 8.84], [1.15, 9.7, 7.27]], "Te": [[3.83, 4.17, 10.74], [0.56, 13.95, 5.46], [12.97, 9.49, 4.54], [8.16, 7.84, 9.25], [3.12, 8.47, 11.1], [6.35, 5.13, 14.7], [13.47, 7.54, 8.88], [7.94, 8.94, 12.67], [4.06, 7.47, 0.55], [4.29, 4.1, 5.49], [1.18, 4.8, 0.43], [0.5, 10.14, 3.33], [6.0, 9.47, 5.67], [7.57, 9.84, 0.26], [7.37, 3.68, 5.63], [4.18, 9.33, 8.56], [7.2, 6.69, 5.67], [5.24, 9.06, 3.06], [4.28, 6.43, 7.06], [10.25, 11.32, 2.32], [6.79, 2.51, 8.28], [1.1, 0.17, 9.44], [1.65, 8.11, 14.45], [8.66, 12.47, 6.7], [5.17, 11.72, 12.07], [9.15, 9.07, 3.41], [9.91, 14.89, 6.45], [9.45, 4.82, 11.94], [4.87, 14.27, 11.16], [6.64, 5.98, 2.79], [8.6, 13.44, 14.15], [5.57, 11.82, 14.81], [4.88, 6.55, 11.82], [7.33, 0.63, 10.81], [1.97, 13.13, 7.78]]}}, "density": {"method": "The volume that VASP's r²SCAN+rVV10 gave after the learned potential's quench.", "known_error": "It was about 4% under the measured density in 32 chalcogenide glasses and films.", "g_per_cm3": 4.73}, "thermal_conductivity": {"method": "Calculated by the harmonic theory of Allen and Feldman, in r²SCAN+rVV10 without spin, by our plane-wave PAW DFT code. That relaxed the cell's atoms again at its volume, to 0.003 eV/Å, and found its force constants by perturbation theory, at 300 eV and Γ. They were interpolated to 4×4×4 wavevectors. The long-ranged forces of the Born charges are left out in this cell, where the filled and empty levels at that k-point, which may be a defect's, lie within 0.5 eV, and the levels there are smeared by 0.05 eV. A mode's diffusivity sums its couplings to the others by the heat flux, and we gave that sum's delta function a Gaussian's standard deviation of 0.33 meV, which is four spacings of the lower half of the modes. The modes have Bose–Einstein statistics, and the structure is frozen at every temperature. Anharmonicity, the long free paths of sound waves, any electrons' heat and a film's interfaces are left out.", "known_error": "It usually reads low, and it failed its check on changes. For about 35 chalcogenide glasses and films at room temperature, it gave a median of about 0.75 of the measured value, and 0.6 to 1.15 for eight in ten. Most bulk selenides read about 0.7, as did Ge₂Sb₂Te₅, the best-measured film, while one laboratory's films and two Te-rich glasses mostly read high. It followed the changes among bulk Ge–Ga–Se glasses, but among like tellurides it did worse than assuming none. Other temperatures are unchecked, and many such glasses soften or crystallise below 600 K.", "at_300_k_w_per_m_k": 0.124, "along_x_y_and_z_at_300_k_w_per_m_k": [0.127, 0.126, 0.12], "by_temperature_w_per_m_k": {"100 K": 0.116, "150 K": 0.121, "200 K": 0.123, "250 K": 0.124, "300 K": 0.124, "400 K": 0.125, "500 K": 0.125, "600 K": 0.125}}, "run_times": ["r²SCAN+rVV10 relaxation, perturbation theory and Allen–Feldman sums in our DFT code (100 atoms): 3,522 s on 16 vCPUs (AMD EPYC)."]}